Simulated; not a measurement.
{"material": "Mo₀.₂₅W₀.₇₅S₂ on WTe₂", "family": "stacked monolayers of transition-metal dichalcogenides", "design": {"first": "WTe2", "second": "Mo0.25W0.75S2"}, "what": "The band offsets of one monolayer on another. The barrier for an electron is the second sheet's conduction edge less the first's, and for a hole the first's valence edge less the second's. Where a sheet's two faces are of different elements, the one named last faces the other sheet. A polar sheet's free structure may be given either way up. No sheet's stability was tested. Structures are Cartesian, in Å.", "method": "Each free sheet is relaxed in r²SCAN+rVV10 within its structure type, after a rough relaxation in PBEsol. Its band edges against the vacuum are HSE06's, with r²SCAN's shift by spin–orbit coupling. A slightly strained common cell, relaxed in r²SCAN+rVV10, adds the dipole that joining makes. It stands for a twisted or incommensurate stack, on which the spacing and binding depend. The sheets' mixing of states and screening of each other are left out, as are excitons, and an alloy is one ordered cell. All is in VASP, without spin polarisation.", "check_against_measurements": {"summary": "Five measured barriers for electrons, all between dichalcogenides of Mo, W or Pt, were missed by 0.07 eV on average, and the difference between two that share a sheet by 0.13 eV, against 0.29 for predicting no change. Three are differences of excitons' energies that neglect their binding, so are probably too small (Baranowski 2017, Catanzaro 2023, Zhao 2024), one is converted from a valence offset (Li 2021, with Goryca 2019's gaps), and the only one from tunnelling spectra was missed by 0.26 eV (Zhang 2025). No polar sheet, no sheet of Zr, Hf or Pd, and no gap or binding energy was checked.", "properties": {"barrier for electrons": {"bar": "missed, with only five measured junctions and four independent changes, where it asks for six of each (their error in a change was 0.13 eV, against 0.29 for predicting none)", "least_change_taken_as_resolved": "0.3 eV"}}, "failed": {"barrier for holes": "an error in a change of 1.12 eV, against a bar of 0.35 and 1.07 for predicting no change, mostly through three doubtful measurements among nine"}}, "warnings": ["This is the prismatic form of WTe₂. The monolayer that is grown has the distorted 1T′ structure instead, with a far smaller gap (Tang et al., arXiv:1703.03151)."], "caution": "Some of these results are doubtful; see the notes after them.", "first": {"name": "WTe2", "formula": "WTe2", "structure_type": "trigonal prisms, like MoS₂", "edges_against_the_facing_vacuum_eV": {"r2SCAN": {"valence": -4.834, "conduction": -3.668}, "HSE06": {"valence": -4.999, "conduction": -3.532}, "HSE06_with_spin_orbit_shift": {"valence": -4.718, "conduction": -3.578}}, "edges_in_this_cell's_zone": ["K", "K"], "gap_eV": 1.139, "least_direct_gap_eV": 1.139, "vacuum_rise_from_far_to_facing_side_eV": -0.0, "before_relaxing": {"symbols": ["Te", "W", "Te"], "cell": [[3.6025, 0.0, 0.0], [-1.80125, 3.119857, 0.0], [0.0, 0.0, 17.598054]], "positions": [[-0.0, 2.079904, 7.0], [0.0, 0.0, 8.799027], [-0.0, 2.079904, 10.598054]]}, "relaxed": {"symbols": ["Te", "W", "Te"], "cell": [[3.541878, 0.0, 0.0], [-1.770939, 3.067357, 0.0], [0.0, 0.0, 17.598324]], "positions": [[-0.0, 2.044904, 7.0], [-0.0, 0.0, 8.799162], [-0.0, 2.044904, 10.598324]]}}, "second": {"name": "Mo0.25W0.75S2", "formula": "MoW3S8", "structure_type": "trigonal prisms, with the metals ordered in a 2×2 cell", "edges_against_the_facing_vacuum_eV": {"r2SCAN": {"valence": -5.96, "conduction": -4.065}, "HSE06": {"valence": -6.17, "conduction": -3.912}, "HSE06_with_spin_orbit_shift": {"valence": -5.996, "conduction": -3.948}}, "edges_in_this_cell's_zone": ["K", "K"], "gap_eV": 2.048, "least_direct_gap_eV": 2.048, "vacuum_rise_from_far_to_facing_side_eV": -0.0, "before_relaxing": {"symbols": ["S", "Mo", "S", "S", "W", "S", "S", "W", "S", "S", "W", "S"], "cell": [[6.3142, 0.0, 0.0], [-3.1571, 5.468258, 0.0], [0.0, 0.0, 17.153204]], "positions": [[-0.0, 1.822753, 7.0], [0.0, 0.0, 8.576602], [-0.0, 1.822753, 10.153204], [-1.57855, 4.556881, 7.0], [-1.57855, 2.734129, 8.576602], [-1.57855, 4.556881, 10.153204], [3.1571, 1.822753, 7.0], [3.1571, 0.0, 8.576602], [3.1571, 1.822753, 10.153204], [1.57855, 4.556881, 7.0], [1.57855, 2.734129, 8.576602], [1.57855, 4.556881, 10.153204]]}, "relaxed": {"symbols": ["S", "Mo", "S", "S", "W", "S", "S", "W", "S", "S", "W", "S"], "cell": [[6.348721, 0.0, 0.0], [-3.17436, 5.498154, 0.0], [0.0, 0.0, 17.122658]], "positions": [[-0.0, 1.835131, 7.0], [-0.0, 0.0, 8.561329], [-0.0, 1.835131, 10.122658], [-1.58509, 4.580588, 7.0], [-1.58176, 2.752206, 8.561329], [-1.58509, 4.580588, 10.122658], [3.17436, 1.832718, 7.002283], [-0.0, 5.491895, 8.561329], [3.17436, 1.832718, 10.120376], [1.58509, 4.580588, 7.0], [1.58176, 2.752206, 8.561329], [1.58509, 4.580588, 10.122658]]}}, "alignment": "type II, with electrons in Mo₀.₂₅W₀.₇₅S₂ and holes in WTe₂, 0.86 eV apart", "barriers_from_first_into_second_eV": {"electron": -0.28, "hole": 1.189}, "stack": {"principal_strains": [[-0.0029, -0.0029], [0.0029, 0.0029]], "spacing_A": 3.657, "rigid_binding_meV_per_A2": 17.68, "rise_of_second_sheet_by_the_dipole_eV": 0.09, "before_relaxing": {"symbols": ["Te", "W", "Te", "Te", "W", "Te", "Te", "W", "Te", "Te", "W", "Te", "Te", "W", "Te", "Te", "W", "Te", "Te", "W", "Te", "Te", "W", "Te", "Te", "W", "Te", "Te", "W", "Te", "Te", "W", "Te", "Te", "W", "Te", "Te", "W", "Te", "S", "Mo", "S", "S", "W", "S", "S", "W", "S", "S", "W", "S", "S", "Mo", "S", "S", "W", "S", "S", "W", "S", "S", "W", "S", "S", "Mo", "S", "S", "W", "S", "S", "W", "S", "S", "W", "S", "S", "Mo", "S", "S", "W", "S", "S", "W", "S", "S", "W", "S"], "cell": [[12.733985, 0.0, 0.0], [6.366991, 11.027955, 0.0], [0.0, 0.0, 24.212982]], "positions": [[11.264678, 8.765811, 7.0], [9.795372, 10.179651, 8.799162], [11.264678, 8.765811, 10.598324], [14.693058, 7.917507, 7.0], [13.223753, 9.331347, 8.799162], [14.693058, 7.917507, 10.598324], [5.387454, 7.069202, 7.0], [16.652133, 8.483042, 8.799162], [5.387454, 7.069202, 10.598324], [8.815835, 6.220898, 7.0], [7.346529, 7.634738, 8.799162], [8.815835, 6.220898, 10.598324], [12.244215, 5.372594, 7.0], [10.77491, 6.786434, 8.799162], [12.244215, 5.372594, 10.598324], [2.938611, 4.52429, 7.0], [14.20329, 5.93813, 8.799162], [2.938611, 4.52429, 10.598324], [6.366992, 3.675985, 7.0], [4.897686, 5.089825, 8.799162], [6.366992, 3.675985, 10.598324], [9.795372, 2.827681, 7.0], [8.326067, 4.241521, 8.799162], [9.795372, 2.827681, 10.598324], [13.223753, 1.979377, 7.0], [11.754448, 3.393217, 8.799162], [13.223753, 1.979377, 10.598324], [3.918149, 1.131073, 7.0], [2.448843, 2.544913, 8.799162], [3.918149, 1.131073, 10.598324], [7.34653, 0.282769, 7.0], [5.877224, 1.696608, 8.799162], [7.34653, 0.282769, 10.598324], [17.141901, 10.462419, 7.0], [9.305605, 0.848304, 8.799162], [17.141901, 10.462419, 10.598324], [7.836297, 9.614115, 7.0], [0.0, 0.0, 8.799162], [7.836297, 9.614115, 10.598324], [5.08734, 4.763771, 17.212982], [3.493495, 5.683978, 15.651653], [5.08734, 4.763771, 14.090324], [8.266644, 4.763771, 17.212982], [6.676992, 5.677701, 15.651653], [8.266644, 4.763771, 14.090324], [3.493496, 2.007993, 17.210699], [8.263305, 2.930128, 15.651653], [3.493496, 2.007993, 14.092606], [6.676992, 2.010414, 17.212982], [5.09068, 2.930128, 15.651653], [6.676992, 2.010414, 14.090324], [11.454332, 4.763771, 17.212982], [9.860488, 5.683978, 15.651653], [11.454332, 4.763771, 14.090324], [14.633637, 4.763771, 17.212982], [13.043984, 5.677701, 15.651653], [14.633637, 4.763771, 14.090324], [9.860489, 2.007993, 17.210699], [14.630297, 2.930128, 15.651653], [9.860489, 2.007993, 14.092606], [13.043985, 2.010414, 17.212982], [11.457672, 2.930128, 15.651653], [13.043985, 2.010414, 14.090324], [8.270835, 10.277749, 17.212982], [0.31, 0.17, 15.651653], [8.270835, 10.277749, 14.090324], [11.450139, 10.277749, 17.212982], [9.860487, 11.191679, 15.651653], [11.450139, 10.277749, 14.090324], [6.676992, 7.521971, 17.210699], [11.4468, 8.444105, 15.651653], [6.676992, 7.521971, 14.092606], [9.860488, 7.524391, 17.212982], [8.274175, 8.444105, 15.651653], [9.860488, 7.524391, 14.090324], [14.637828, 10.277749, 17.212982], [6.676993, 0.17, 15.651653], [14.637828, 10.277749, 14.090324], [17.817132, 10.277749, 17.212982], [16.22748, 11.191679, 15.651653], [17.817132, 10.277749, 14.090324], [13.043985, 7.521971, 17.210699], [17.813793, 8.444105, 15.651653], [13.043985, 7.521971, 14.092606], [16.227481, 7.524391, 17.212982], [14.641168, 8.444105, 15.651653], [16.227481, 7.524391, 14.090324]]}, "relaxed": {"symbols": ["Te", "W", "Te", "Te", "W", "Te", "Te", "W", "Te", "Te", "W", "Te", "Te", "W", "Te", "Te", "W", "Te", "Te", "W", "Te", "Te", "W", "Te", "Te", "W", "Te", "Te", "W", "Te", "Te", "W", "Te", "Te", "W", "Te", "Te", "W", "Te", "S", "Mo", "S", "S", "W", "S", "S", "W", "S", "S", "W", "S", "S", "Mo", "S", "S", "W", "S", "S", "W", "S", "S", "W", "S", "S", "Mo", "S", "S", "W", "S", "S", "W", "S", "S", "W", "S", "S", "Mo", "S", "S", "W", "S", "S", "W", "S", "S", "W", "S"], "cell": [[12.733985, 0.0, 0.0], [6.366991, 11.027955, 0.0], [0.0, 0.0, 24.382068]], "positions": [[11.2646, 8.765763, 7.000504], [9.795548, 10.179008, 8.802901], [11.264631, 8.764347, 10.608854], [14.693067, 7.917644, 7.000474], [13.223867, 9.331366, 8.803604], [14.693129, 7.918346, 10.608654], [5.387267, 7.0693, 7.000517], [16.651781, 8.482572, 8.80281], [5.386347, 7.068139, 10.608007], [8.815831, 6.220887, 7.000386], [7.346158, 7.634071, 8.802348], [8.815271, 6.220805, 10.608436], [12.244405, 5.372503, 7.000316], [10.774794, 6.786868, 8.803162], [12.247161, 5.374484, 10.60623], [2.938711, 4.524157, 7.000286], [14.203917, 5.93824, 8.802972], [2.942427, 4.523846, 10.606515], [6.36706, 3.675941, 7.000406], [4.898424, 5.089902, 8.802536], [6.367521, 3.676655, 10.608943], [9.795651, 2.827805, 7.000335], [8.325826, 4.241949, 8.80249], [9.794594, 2.831378, 10.604723], [13.22374, 1.979207, 7.0], [11.754441, 3.393969, 8.802175], [13.22513, 1.979312, 10.60111], [3.9182, 1.130846, 7.000419], [2.449839, 2.544809, 8.802042], [3.919477, 1.128353, 10.605852], [7.346609, 0.282867, 7.00042], [5.87729, 1.696804, 8.802891], [7.344842, 0.284278, 10.608175], [17.14209, 10.462502, 7.000197], [9.304858, 0.848749, 8.802451], [17.138403, 10.463232, 10.604005], [7.836187, 9.614307, 7.000214], [-0.000381, -0.000582, 8.802697], [7.834463, 9.610562, 10.604574], [5.087928, 4.763503, 17.379793], [3.492971, 5.684103, 15.821174], [5.086329, 4.764345, 14.259845], [8.265636, 4.763362, 17.380995], [6.676986, 5.677593, 15.819894], [8.265148, 4.76183, 14.259737], [3.493335, 2.008406, 17.378432], [8.262653, 2.929843, 15.821095], [3.492099, 2.011576, 14.266685], [6.6779, 2.010459, 17.38048], [5.091287, 2.930603, 15.821435], [6.676806, 2.009583, 14.260059], [11.454695, 4.763406, 17.38056], [9.859557, 5.683698, 15.821486], [11.451503, 4.761855, 14.264908], [14.632688, 4.763502, 17.381567], [13.042646, 5.677678, 15.821819], [14.629159, 4.764559, 14.263421], [9.860306, 2.008044, 17.378679], [1.895659, 2.931498, 15.823588], [9.861091, 2.004681, 14.268226], [13.044874, 2.010401, 17.382048], [11.457334, 2.929617, 15.82447], [13.042819, 2.010939, 14.27082], [8.271487, 10.277491, 17.380818], [0.31049, 0.169925, 15.825135], [8.273179, 10.280859, 14.266702], [11.449289, 10.277495, 17.381138], [3.494151, 0.164697, 15.822223], [11.449712, 10.278983, 14.26031], [6.676898, 7.522108, 17.377902], [11.446623, 8.444944, 15.820719], [6.679767, 7.523619, 14.263439], [9.861346, 7.524347, 17.380509], [8.275446, 8.444272, 15.822163], [9.861162, 7.525577, 14.260319], [14.638434, 10.277357, 17.380099], [6.677135, 0.169755, 15.821244], [14.639353, 10.275335, 14.261499], [17.816364, 10.277284, 17.382068], [9.860712, 0.162361, 15.822767], [17.81964, 10.276591, 14.26717], [13.043737, 7.522156, 17.377775], [5.080363, 8.443927, 15.82167], [13.042912, 7.522572, 14.262028], [16.228492, 7.524283, 17.380553], [14.641748, 8.443363, 15.821511], [16.227967, 7.524571, 14.260552]]}}, "notes_on_the_results": {"warnings": ["One barrier is too near zero for this method to settle the type of alignment."]}, "run_times": ["r²SCAN+rVV10 relaxation of a free sheet in VASP, on 9×9 k-points (3 atoms): 290 s on 16 vCPUs (Intel Xeon).", "r²SCAN and HSE06 bands of a free sheet in VASP, on 18×18 k-points (3 atoms): 364 s on 16 vCPUs (AMD EPYC).", "r²SCAN bands of a free sheet with spin–orbit coupling in VASP, on 36×36 k-points (3 atoms): 452 s on 16 vCPUs (AMD EPYC).", "r²SCAN+rVV10 relaxation of a free sheet in VASP, on 5×5 k-points (12 atoms): 1,694 s on 16 vCPUs (AMD EPYC).", "r²SCAN and HSE06 bands of a free sheet in VASP, on 6×6 k-points (12 atoms): 238 s on 60 vCPUs (Intel Xeon).", "r²SCAN bands of a free sheet with spin–orbit coupling in VASP, on 6×6 k-points (12 atoms): 165 s on 60 vCPUs (Intel Xeon).", "r²SCAN+rVV10 search for the stack's spacing in VASP, on 2×2 k-points (87 atoms): 2,064 s on 60 vCPUs (AMD EPYC).", "r²SCAN+rVV10 relaxation of the stack in VASP, on 2×2 k-points (87 atoms): 2,570 s on 60 vCPUs (AMD EPYC).", "r²SCAN+rVV10 energy and dipole of the stack in VASP, on 2×2 k-points (87 atoms): 1,227 s on 60 vCPUs (AMD EPYC).", "r²SCAN+rVV10 energy and dipole of the stack's lower sheet in VASP, on 2×2 k-points (39 atoms): 561 s on 60 vCPUs (AMD EPYC).", "r²SCAN+rVV10 energy and dipole of the stack's upper sheet in VASP, on 2×2 k-points (48 atoms): 957 s on 60 vCPUs (AMD EPYC)."]}